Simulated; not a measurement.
{"formula": "C4H4O3N2", "space_group": "P-1", "property": "orbital make-up of the electronic states", "method": {"name": "r²SCAN+rVV10, with Löwdin's projections of the states", "program": "our DFT code", "known_error": "In our tests on 61 crystals, our DFT code and VASP agreed within 0.05 eV on a centre and 1 point on a share nine times in ten, but another choice of orbitals often changes a share by 10 to 60% of itself, and typically moves a centre by 0.1 eV, or by 0.3 for an early metal's d and 0.7 for a metal's p."}, "notes": ["Our DFT code projects the states on free atoms' orbitals, made orthogonal by Löwdin's method, and our own script averages over energy, so counts and shares are approximate.", "A shell's centre is the mean energy of the middle 80% of its filled states, over all its element's atoms, and its marks are the means around their 10% and 90% points. Its count includes its share of the bonds, so a formally empty shell has one too.", "Energies are from the valence-band top, and states are counted down to −12 eV. A shell may have gaps between its marks, so its centre is a mean and needn't be a level. Weight in a distant band can pull a mark far out, and the centre too.", "The shares of the highest filled and the lowest empty state are means over any states that are degenerate with them. Those within 0.3 eV can differ, since a flatter band nearby can outweigh that state.", "The rest of the states lies in shells that aren't named, such as most elements' outer s, or in no orbital, as between the atoms.", "The remaining notes are on the crystal's structure and ground state.", "In a crystal of molecules, the gap in r²SCAN+rVV10 was typically 35 to 45% narrower than by G₀W₀ in our tests."], "caution": "Some of these results are doubtful; see the notes after them.", "structure": {"cell": {"a": 4.482, "b": 7.031, "c": 7.173, "alpha": 88.12, "beta": 83.51, "gamma": 86.02}, "sites": [["C", "2i", 0.0495, 0.0615, 0.2032], ["C", "2i", 0.072, 0.4031, 0.2054], ["C", "2i", 0.182, 0.2199, 0.1319], ["C", "2i", 0.3181, 0.7567, 0.5954], ["H", "2i", 0.1265, 0.9191, 0.1596], ["H", "2i", 0.2738, 0.4688, 0.6146], ["H", "2i", 0.2953, 0.0468, 0.6146], ["H", "2i", 0.4946, 0.3345, 0.9662], ["O", "2i", 0.1898, 0.5541, 0.159], ["O", "2i", 0.4149, 0.2095, -0.0033], ["O", "2i", 0.4538, 0.2545, 0.5222], ["N", "2i", 0.1793, 0.5983, 0.6644], ["N", "2i", 0.1939, 0.9244, 0.663]], "relaxed_in": "r²SCAN+rVV10", "starting_structure": "a measured one from the Crystallography Open Database"}, "values": {"filled_shells": {"C 2p": {"electrons_per_atom": 2.0, "centre_eV": -6.27, "lower_mark_eV": -9.7, "upper_mark_eV": -1.4}, "H 1s": {"electrons_per_atom": 0.4, "centre_eV": -7.82, "lower_mark_eV": -10.4, "upper_mark_eV": -4.9}, "O 2p": {"electrons_per_atom": 4.6, "centre_eV": -4.33, "lower_mark_eV": -8.4, "upper_mark_eV": -1.5}, "N 2p": {"electrons_per_atom": 3.2, "centre_eV": -6.05, "lower_mark_eV": -10.0, "upper_mark_eV": -2.0}}, "shares_within_0.3_eV_of_the_valence_band_top_percent": {"C 2p": 44, "O 2p": 41, "N 2p": 13, "the rest": 2}, "shares_within_0.3_eV_of_the_conduction_band_bottom_percent": {"C 2p": 64, "N 2p": 16, "O 2p": 14, "the rest": 5}, "shares_of_the_highest_filled_state_percent": {"C 2p": 44, "O 2p": 40, "N 2p": 14, "the rest": 2}, "shares_of_the_lowest_empty_state_percent": {"C 2p": 64, "N 2p": 16, "O 2p": 15, "the rest": 5}}, "ground_state": {"method": "r²SCAN+rVV10", "program": "our DFT code", "energy_above_hull_meV_per_atom": 127, "magnetic_order": "none"}, "notes_on_the_results": {"notes": ["What a shell has below the lowest energy that is counted, as in the 2s bands of N, O and F, is left out, so its count can be short. That limit may run through a band here, so the marks and centres of H 1s and N 2p may depend on it.", "The remaining notes are on the crystal's structure and ground state.", "Its volume ends 5% smaller than in the measured structure from which it began. The calculation leaves out thermal and zero-point expansion.", "Another structure of this formula, a measured one (COD 4505326) in space group P2_1/c, made of separate C₄H₄O₃N₂ molecules whose atoms are bonded differently, lies 24 meV per atom below the crystal."]}, "run_times": {"this_property": ["Our DFT code, r²SCAN+rVV10 single point with density of states (26 atoms, 96 k-points, 832-point k-mesh for the density of states): 41 s on 16 vCPUs (AMD EPYC)."]}}